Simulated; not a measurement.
{"formula": "AgZn7Ga4", "space_group": "P-3m1", "property": "Bader charges", "method": {"name": "r²SCAN, with Bader's analysis of the density", "program": "our DFT code", "known_error": "In our tests on over 100 crystals, our DFT code's and VASP's mean charges of an element differed by 0.01 e in the median, and by about 0.3 e at most, in perchlorates, where our DFT code's match a calculation with all the electrons."}, "notes": ["Sites are numbered by element in the order of the structure's list, and are given only where an element's atoms differ by 0.05 e or more.", "A Bader charge is not an oxidation state: in a salt it's usually smaller, and in an alloy it also counts how the atoms share the space.", "Our own script averages the atoms' charges, and gives any maximum of the density on a bond between two like atoms of a non-metal or metalloid to those atoms.", "Electrons between the atoms, as in an electride, count as an atom's unless the density has a maximum there."], "values": {"mean_charges_e": {"Ag": -0.19, "Zn": 0.07, "Ga": -0.07}, "charges_of_unlike_sites_e": {"Zn1": 0.06, "Zn2": 0.03, "Zn3": 0.14, "Zn4": 0.04}, "mean_basin_volumes_Å3": {"Ag": 17.7, "Zn": 14.8, "Ga": 16.7}}, "structure": {"cell": {"a": 2.946, "c": 25.066}, "sites": [["Ag", "1a", 0, 0, 0], ["Zn", "1b", 0, 0, 0.5], ["Zn", "2c", 0, 0, 0.2545], ["Zn", "2d", "1/3", "2/3", 0.0853], ["Zn", "2d", "1/3", "2/3", 0.3343], ["Ga", "2d", "1/3", "2/3", 0.5825], ["Ga", "2d", "1/3", "2/3", 0.83]], "relaxed_in": "r²SCAN", "starting_structure": "a calculated one from the Alexandria database"}, "ground_state": {"method": "r²SCAN", "program": "our DFT code", "energy_above_hull_meV_per_atom": 75, "magnetic_order": "none"}, "run_times": {"this_property": ["Our DFT code, r²SCAN single point with Bader charges (12 atoms, 578 k-points): 34 s on 4 vCPUs (AMD EPYC)."]}}